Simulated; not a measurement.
{"formula": "C16H14", "space_group": "C2/c", "property": "relaxed structure and formation energy", "method": {"name": "r²SCAN+rVV10", "program": "dft", "known_error": "On molecular and organic crystals with hydrogen in our tests, none with a Hubbard U, it put 14 formation energies 0.1 eV per atom below their measured enthalpies, and made volumes 5% too small, on average. Its competing phases and elements may have used any of our builds. Put on one zero, their energies agreed within 0.13 meV per atom in nine of ten, but about one magnetic run in fifty ended in another state."}, "notes": ["A learned potential took the relaxation's first steps, and DFT finished it. No distortion of lower symmetry was looked for, except any that an order of spins or orbitals brings, so the crystal may be unstable against one.", "The hull is built from a list of measured and predicted phases of these elements, in the same method. Most of those were relaxed by a learned potential and then loosely by DFT, which in a few left the potential's cell as it was.", "The formation energy leaves out zero-point energy, which matters with so much hydrogen.", "The cohesive energy is relative to free atoms, and not to free molecules.", "An organic compound can lie far above the hull and still keep, since its bonds change only over high barriers.", "The groups are judged by their atoms' distances, and leave out bonds to metals.", "A label such as C1 counts that element's sites, in the structure's order.", "The formation energy is relative to graphite and H₂ molecules.", "Our list of phases has no other structure of this formula, so none was compared.", "In a crystal of molecules, the gap in r²SCAN+rVV10 was typically 35 to 45% narrower than by G₀W₀ in our tests."], "structure": {"cell": {"a": 15.973, "b": 6.044, "c": 10.013, "beta": 100.13}, "sites": [["C", "8f", 0.0528, 0.2342, 0.0961], ["C", "8f", 0.0697, 0.2949, 0.9511], ["C", "8f", 0.1159, 0.0343, 0.1021], ["C", "8f", 0.1282, 0.3876, 0.1606], ["C", "8f", 0.1322, 0.0943, 0.9569], ["C", "8f", 0.145, 0.4487, 0.0156], ["C", "8f", 0.1912, 0.1879, 0.1669], ["C", "8f", 0.2084, 0.2475, 0.0208], ["H", "8f", 0.0095, 0.2294, 0.3741], ["H", "8f", 0.0208, 0.3383, 0.865], ["H", "8f", 0.1043, 0.1318, 0.6368], ["H", "8f", 0.1261, 0.5046, 0.2426], ["H", "8f", 0.1345, 0.0228, 0.3749], ["H", "8f", 0.1575, 0.3853, 0.4812], ["H", "8f", 0.2403, 0.1467, 0.2532]], "relaxed_in": "r²SCAN+rVV10", "before_relaxation": {"source": "a measured one from the Crystallography Open Database", "space_group": "C2/c", "cell": {"a": 16.24, "b": 6.216, "c": 10.289, "beta": 99.23}, "sites": [["C", "8f", 0.0554, 0.2292, 0.0945], ["C", "8f", 0.0726, 0.2847, 0.9534], ["C", "8f", 0.1182, 0.0376, 0.1025], ["C", "8f", 0.1275, 0.3818, 0.1553], ["C", "8f", 0.1352, 0.0932, 0.9606], ["C", "8f", 0.1449, 0.438, 0.0135], ["C", "8f", 0.1905, 0.1912, 0.1627], ["C", "8f", 0.2085, 0.2461, 0.0203], ["H", "8f", 0.0001, 0.2214, 0.3799], ["H", "8f", 0.0304, 0.325, 0.8778], ["H", "8f", 0.1091, 0.1103, 0.6328], ["H", "8f", 0.1248, 0.4894, 0.2243], ["H", "8f", 0.1388, 0.0143, 0.3929], ["H", "8f", 0.1541, 0.4182, 0.4832], ["H", "8f", 0.2334, 0.1552, 0.2363]]}}, "values": {"formation_energy_eV_per_atom": 0.36, "energy_above_hull_meV_per_atom": 510, "cohesive_energy_eV_per_atom": 4.84, "band_gap_eV": 5.08, "gap_is_direct": false, "least_direct_gap_eV": 5.17, "density_g_per_cm3": 1.44, "volume_Å3_per_atom": 7.93, "magnetic_order": "none", "covalent_groups_of_non_metals_per_formula_unit": {"C16H14": 1}, "dimensions_of_bonding": 0, "is_polar": false, "nearest_neighbours_Å": {"C–H": 1.09, "C–C": 1.46}, "neighbours": {"C1, C2, C3, C4, C5, C6 and C7": "1 H at 1.09 Å and 3 C at 1.56 to 1.58 Å", "C8": "4 C (1 at 1.46, 1 at 1.57 and 2 at 1.58 Å)", "H1, H2, H3, H4, H5, H6 and H7": "1 C at 1.09 Å"}, "lowest_mixture_of_other_formulas": [{"formula": "CH4", "space_group": "I-43m", "share_of_atoms": 0.583, "formation_energy_eV_per_atom": -0.258, "structure_is_from": "the Materials Project"}, {"formula": "C", "share_of_atoms": 0.417}], "energy_above_that_mixture_meV_per_atom": 510}, "measured": ["Measured at 223 K: a = 16.240 Å, b = 6.216 Å, c = 10.289 Å and β = 99.23° (Eaton et al., Journal of the American Chemical Society, 1999; COD 4116370). The relaxed volume is 7.2% smaller. In the measured cell, the relaxed fractional coordinates put every atom but H within 0.08 Å of its measured place, and every H within 0.22 Å. A measured place of H is often rough, above all where it was found with X-rays, which hardly see H and put it too near the atom that it is bonded to.", "Measured: volume 8.54 Å³/atom (223 K, diffraction)."], "notes_on_the_results": {"notes": ["Its volume ends 7% smaller than in the measured structure from which it began. The calculation leaves out thermal and zero-point expansion.", "The strongest bonds, judged by their lengths, form separate C₁₆H₁₄ groups, and the shortest contact between those is H–H at 2.28 Å. Between atoms other than H it is C–C at 3.44 Å.", "No moments survive from a start with parallel spins.", "The band gap is indirect, from the zone-boundary point k = (0.5, 0.5, −0.5) to a point near k = (0.47, 0, −0.49). The least direct gap lies at a point near k = (0.67, 0.02, −0.5). Here k is in the reciprocal axes of the conventional cell."]}, "run_times": {"relaxation_and_ground_state": ["The learned potential PET-MAD, first guess at the structure, which DFT may not use (60 atoms): 20 s on 4 vCPUs (Intel Xeon).", "r²SCAN+rVV10 single point (60 atoms, 24 k-points, spin-polarised): 13 s on 16 vCPUs (Intel Xeon).", "r²SCAN+rVV10 relaxation, 2 runs (60 atoms): 8 s (72 k-points, 2 steps) and 19 s (24 k-points, 9 steps) on 16 vCPUs.", "r²SCAN+rVV10 single point with band energies, 3 runs (60 atoms, 24 k-points): from 6 s (bands at 25 k-points) to 16 s (bands at 56 k-points) on 16 vCPUs, summing to 32 s.", "Together these used 21 vCPU-minutes."]}}